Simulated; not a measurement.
{"material": "amorphous La₆₁Hf₂₀Sr₁₉ oxide", "family": "amorphous high-κ oxides", "design": {"base": "La", "second": "Hf", "second_percent": 20, "third": "Sr", "third_percent": 19, "fourth": null, "fourth_percent": 0, "nitrogen": 0}, "nominal_atomic_percent": {"Hf": 7.98, "La": 24.35, "O": 60.08, "Sr": 7.58}, "method": "One cell of this glass, which learned potentials quenched from the melt and DFT then relaxed. One cell's values scatter about the glass's. Springs kept the hot anions from pairing. So fast a quench leaves more disorder than a real glass has, and the composition may really crystallise or unmix. VASP then calculated the cells in r²SCAN+rVV10 at one k-point, without spin. A cell counts as relaxed if no force is over 0.15 eV/Å. A learned potential proposes how the ions follow a strain or a field, and directions in which it slides are pinned. That can leave one cell's modulus a fifth too high. The moduli are Voigt's averages, an upper bound. Neighbours are counted within 1.32 times the cation's usual distance to its three nearest anions, and their means are over the cations. The mean bond length averages each kind of bond's median. The formation energy is from the elements' crystals and molecules, whose runs had their own cutoff and k-meshes, with no correction. The electrons' responses are plain r²SCAN's. The spectrum is of independent electrons on a finer mesh, with the empty bands raised by HSE06's shift. Tauc's line is fitted where α is 30,000 to 200,000 per cm, and no gap is given where it ends well below the cells' lowest transitions. The index is at 633 nm, from ε∞ in a finite field, with that spectrum's dispersion.", "check_against_measurements": {"summary": "Against measurements on dense films and bulk glasses of oxides and oxynitrides, this method's mean error, and its root-mean-square error in a change, were: density 1% low and 5% (45 cases); Young's modulus 18% low and 21% (29 cases); index 1% high and 3% (34 cases); dielectric constant κ 3% low and 37% (76 cases); Tauc gap 13% low and 23% (31 cases, and 1 with no value). Over amorphous materials of all sorts, they were 1% high and 2% for 50 bond lengths, and 1% high and 13% for 53 coordination numbers. No formation energy or thermal conductivity was compared.", "properties": {"density": {"bar": "met", "least_change_taken_as_resolved": "12%"}, "Young's modulus": {"bar": "missed, with an error in a change of 21% (23% among films), against a bar of 11% and 64% for predicting no change", "least_change_taken_as_resolved": "26%"}, "refractive index": {"bar": "missed, with an error in a change of 4.1% among films, against a bar of 3.5% and 19% for predicting no change", "least_change_taken_as_resolved": "7%"}, "dielectric constant κ": {"bar": "missed, with an error in a change of 37% (45% among films), against a bar of 15% and 90% for predicting no change", "least_change_taken_as_resolved": "57%"}, "Tauc gap": {"bar": "missed, with an error in a change of 23%, against a bar of 9% and 39% for predicting no change", "least_change_taken_as_resolved": "26%"}, "mean bond length": {"bar": "missed, with an error in a change of 2.7% among films, against a bar of 2% and 22% for predicting no change", "least_change_taken_as_resolved": "4%"}, "mean coordination number": {"bar": "missed, with an error in a change of 13% (15% among films), against a bar of 10% and 69% for predicting no change", "least_change_taken_as_resolved": "17%"}}}, "known_limit": "In the comparison with measurements, five of nine films with much La or Zr had a calculated κ of 1.6 to 1.8 times the measured one, though two of LaLuO₃ had a third too little. So a rise in κ that comes from adding either may not be real.", "atoms_in_the_cell": {"Hf": 8, "La": 24, "O": 60, "Sr": 8}, "density_g_per_cm3": 6.32, "youngs_modulus_gpa": 85.417, "mean_coordination": 6.375, "mean_bond_length_angstrom": 2.414, "formation_energy_ev_per_atom": -3.59, "bulk_modulus_gpa": 77.779, "shear_modulus_gpa": 32.429, "failures": [], "structure_from_the_learned_potential": {"cubic_cell_side_angstrom": 11.894, "positions_angstrom": {"Hf": [[9.07, 6.49, 9.983], [2.478, 1.131, 10.765], [9.326, 0.815, 0.077], [5.146, 9.345, 6.993], [8.227, 4.955, 4.274], [6.92, 0.464, 2.47], [11.131, 10.051, 6.261], [0.174, 6.0, 8.726]], "La": [[1.606, 7.23, 11.492], [2.112, 3.387, 7.85], [11.185, 6.755, 5.298], [4.625, 3.245, 5.049], [7.565, 1.244, 5.875], [2.105, 8.937, 3.708], [8.073, 11.088, 9.294], [7.95, 4.159, 0.515], [10.627, 3.532, 6.543], [3.225, 1.092, 2.36], [2.622, 6.99, 6.557], [0.133, 10.546, 0.705], [3.929, 4.314, 11.093], [5.238, 10.324, 4.138], [7.757, 3.101, 8.978], [8.304, 8.146, 7.065], [4.033, 9.785, 0.564], [11.446, 3.827, 11.171], [2.046, 5.036, 2.628], [8.1, 9.077, 0.43], [4.638, 0.74, 8.095], [2.369, 9.901, 9.168], [1.798, 0.179, 6.114], [9.508, 10.328, 3.44]], "O": [[5.129, 11.786, 1.612], [7.95, 5.562, 2.385], [6.196, 3.717, 10.953], [7.579, 1.78, 1.157], [10.32, 0.052, 1.728], [7.726, 11.416, 11.682], [3.337, 1.842, 6.475], [2.148, 11.791, 0.59], [6.176, 5.023, 4.476], [1.726, 8.78, 1.416], [6.444, 9.547, 8.541], [7.298, 10.324, 2.641], [1.317, 7.645, 8.557], [3.483, 2.362, 0.299], [8.458, 6.636, 11.873], [10.395, 5.2, 3.827], [0.812, 9.371, 10.825], [6.512, 8.644, 5.68], [0.603, 5.431, 6.779], [8.46, 0.521, 3.831], [3.773, 8.75, 5.426], [2.852, 11.313, 4.018], [0.513, 5.301, 0.974], [5.755, 1.284, 3.872], [3.74, 5.657, 1.15], [0.601, 1.828, 10.937], [4.583, 7.569, 7.807], [9.506, 10.237, 7.561], [9.142, 4.494, 10.408], [11.477, 3.938, 8.726], [3.975, 11.548, 10.414], [5.982, 8.394, 0.405], [11.159, 6.542, 10.545], [1.585, 6.64, 4.188], [0.354, 10.666, 7.786], [2.842, 3.071, 3.506], [8.619, 6.046, 5.867], [11.303, 11.405, 4.883], [10.311, 6.944, 8.085], [4.298, 8.839, 2.706], [9.979, 2.805, 0.853], [3.61, 2.549, 9.554], [0.638, 8.724, 5.703], [9.248, 1.971, 7.411], [6.682, 1.004, 9.136], [10.19, 8.885, 1.739], [3.556, 10.645, 7.346], [1.945, 0.613, 8.852], [1.812, 5.132, 9.877], [10.361, 11.221, 10.864], [0.437, 2.107, 6.575], [9.826, 8.746, 5.269], [8.644, 8.585, 10.002], [5.953, 11.35, 6.31], [3.486, 8.345, 10.701], [6.28, 2.943, 6.908], [7.457, 6.201, 8.768], [9.197, 1.682, 10.207], [8.79, 3.12, 4.772], [3.619, 4.824, 6.586]], "Sr": [[5.603, 6.803, 2.347], [5.767, 7.693, 9.961], [5.742, 1.193, 11.39], [5.992, 5.664, 6.855], [10.268, 2.027, 3.129], [10.306, 6.455, 1.659], [11.311, 0.924, 8.932], [10.936, 9.123, 9.389]]}}, "structure_relaxed_by_dft": {"cubic_cell_side_angstrom": 11.906, "positions_angstrom": {"Hf": [[9.049, 6.526, 9.995], [2.485, 1.122, 10.79], [9.357, 0.83, 0.066], [5.154, 9.371, 7.002], [8.224, 4.954, 4.277], [6.959, 0.478, 2.515], [11.192, 9.988, 6.276], [0.135, 6.002, 8.742]], "La": [[1.62, 7.221, 11.497], [2.081, 3.401, 7.841], [11.186, 6.703, 5.265], [4.635, 3.267, 5.087], [7.555, 1.232, 5.897], [2.089, 8.956, 3.726], [8.111, 11.121, 9.272], [7.958, 4.157, 0.503], [10.591, 3.49, 6.558], [3.279, 1.098, 2.375], [2.587, 7.018, 6.592], [0.124, 10.552, 0.704], [3.922, 4.286, 11.09], [5.247, 10.284, 4.106], [7.728, 3.115, 8.978], [8.338, 8.153, 7.086], [3.983, 9.813, 0.571], [11.448, 3.835, 11.164], [2.038, 5.047, 2.609], [8.108, 9.129, 0.427], [4.625, 0.763, 8.126], [2.39, 9.889, 9.166], [1.814, 0.168, 6.117], [9.563, 10.35, 3.449]], "O": [[5.173, 11.779, 1.653], [7.959, 5.571, 2.383], [6.202, 3.68, 10.963], [7.617, 1.77, 1.18], [10.344, 0.082, 1.732], [7.759, 11.44, 11.663], [3.342, 1.862, 6.49], [2.138, 11.811, 0.617], [6.178, 5.038, 4.474], [1.671, 8.772, 1.443], [6.466, 9.581, 8.538], [7.345, 10.339, 2.668], [1.281, 7.64, 8.623], [3.526, 2.326, 0.295], [8.415, 6.672, 11.882], [10.395, 5.128, 3.794], [0.836, 9.406, 10.835], [6.478, 8.463, 5.762], [0.586, 5.446, 6.805], [8.512, 0.531, 3.858], [3.764, 8.782, 5.441], [2.904, 11.311, 4.006], [0.5, 5.296, 0.964], [5.791, 1.329, 3.891], [3.684, 5.698, 1.081], [0.614, 1.85, 10.93], [4.489, 7.666, 7.889], [9.564, 10.241, 7.558], [9.118, 4.528, 10.405], [11.449, 3.937, 8.721], [3.982, 11.559, 10.45], [5.976, 8.475, 0.409], [11.134, 6.55, 10.575], [1.586, 6.643, 4.167], [0.405, 10.667, 7.777], [2.864, 3.079, 3.484], [8.684, 6.029, 5.861], [11.493, 11.273, 4.851], [10.293, 6.951, 8.118], [4.265, 8.805, 2.712], [9.991, 2.825, 0.836], [3.581, 2.548, 9.556], [0.668, 8.623, 5.793], [9.234, 1.919, 7.431], [6.68, 1.009, 9.134], [10.193, 8.915, 1.737], [3.577, 10.69, 7.358], [1.959, 0.591, 8.874], [1.768, 5.117, 9.879], [10.387, 11.249, 10.864], [0.424, 2.089, 6.575], [9.873, 8.743, 5.25], [8.658, 8.623, 10.001], [5.989, 11.278, 6.255], [3.488, 8.355, 10.739], [6.28, 2.945, 6.912], [7.443, 6.264, 8.748], [9.203, 1.726, 10.227], [8.753, 3.119, 4.8], [3.618, 4.86, 6.615]], "Sr": [[5.6, 6.817, 2.264], [5.767, 7.745, 9.987], [5.783, 1.16, 11.413], [5.967, 5.814, 6.797], [10.259, 2.12, 3.116], [10.298, 6.468, 1.623], [11.335, 0.924, 8.927], [10.965, 9.142, 9.411]]}}, "run_times": ["melt and quench on the learned potential PET-MAD-S 1.6 (with VASP's single points, to correct its pressure), 6 runs (98 to 100 atoms): 9,315 to 23,705 s each on 4 vCPUs (AMD EPYC).", "r²SCAN+rVV10 relaxation in VASP, 6 runs (98 to 100 atoms): 847 to 4,164 s each on 16 vCPUs (AMD EPYC, Intel Xeon).", "r²SCAN response to a field in VASP, 4 runs (98 to 100 atoms): 1,720 to 3,802 s each on 16 vCPUs (AMD EPYC, Intel Xeon).", "r²SCAN+rVV10 force constants in VASP, 4 runs (98 to 100 atoms): 1,375 to 3,470 s each on 16 vCPUs (AMD EPYC, Intel Xeon).", "r²SCAN+rVV10 elastic constants in VASP, 6 runs (98 to 100 atoms): 2,058 to 4,264 s each on 16 vCPUs (AMD EPYC, Intel Xeon).", "HSE06 levels in VASP, 4 runs (98 to 100 atoms): 380 to 560 s each on 16 vCPUs (AMD EPYC, Intel Xeon).", "r²SCAN optical spectrum in VASP, 4 runs (98 to 100 atoms): 1,429 to 2,202 s each on 16 vCPUs (AMD EPYC, Intel Xeon)."]}